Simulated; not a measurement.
{"formula": "TlPbErCl6", "space_group": "P-31c", "property": "relaxed structure and formation energy", "method": {"name": "r²SCAN+rVV10", "program": "Our DFT code, and our DFT code for spin–orbit coupling"}, "notes": ["A learned potential took the relaxation's first steps, and DFT finished it. No distortion of lower symmetry was looked for, except any that an order of spins or orbitals brings, so the crystal may be unstable against one.", "The values with spin–orbit coupling rest on a further run, with no atom moved. All the others leave it out. In our tests on four compounds of Pb, formation energies lay 0.12 eV per atom below measured enthalpies on average without the coupling, and 0.03 below with it.", "The hull is built from a list of measured and predicted phases of these elements, in the same method. Most of those were relaxed by a learned potential and then loosely by DFT, which in a few left the potential's cell as it was.", "Our list of phases has no other structure of this formula, so none was compared.", "Er is calculated as trivalent, with its 4f electrons held in the core, so their moment and levels are left out. Its PAW file is pslibrary's, regenerated with an added f projector that was set by agreement with VASP.", "The gap in r²SCAN+rVV10 is usually too narrow, but the 4f levels that are left out, above all Pr's and Tb's, can really lie inside a wide gap, and make the real one narrower still.", "With spin–orbit coupling a gap in r²SCAN+rVV10 is usually too narrow, so it needn't be nearer the real one than the gap without."], "values": {"formation_energy_eV_per_atom": -1.93, "energy_above_hull_meV_per_atom": 48, "band_gap_eV": 4.41, "gap_is_direct": true, "least_direct_gap_eV": 4.41, "density_g_per_cm3": 4.56, "volume_Å3_per_atom": 32.04, "magnetic_order_without_4f_moments": "none", "formation_energy_with_spin_orbit_eV_per_atom": -1.874, "band_gap_with_spin_orbit_eV": 3.68, "least_direct_gap_with_spin_orbit_eV": 3.71, "dimensions_of_bonding": 3, "is_polar": false, "nearest_neighbours_Å": {"Er–Cl": 2.61, "Pb–Cl": 2.88, "Tl–Cl": 3.16}, "neighbours": {"Tl": "6 Cl at 3.16 Å [TlCl₆ octahedron, angles 85 to 95°]", "Pb": "6 Cl at 2.88 Å [PbCl₆ octahedron, angles 76 to 95°]", "Er": "6 Cl at 2.61 Å [ErCl₆ octahedron, angles 86 to 95°]", "Cl": "1 Er at 2.61 Å, 1 Pb at 2.88 Å and 1 Tl at 3.16 Å"}, "lowest_mixture_of_other_formulas": [{"formula": "Tl2ErCl5", "space_group": "Pnma", "share_of_atoms": 0.444, "formation_energy_eV_per_atom": -2.006, "structure_is_from": "Alexandria"}, {"formula": "PbCl2", "space_group": "Pnma", "share_of_atoms": 0.333, "formation_energy_eV_per_atom": -1.464, "structure_is_from": "the Materials Project"}, {"formula": "ErCl3", "space_group": "Cmcm", "share_of_atoms": 0.222, "formation_energy_eV_per_atom": -2.692, "structure_is_by_analogy": true}], "energy_above_that_mixture_meV_per_atom": 48}, "structure": {"cell": {"a": 7.254, "c": 12.656}, "sites": [["Tl", "2b", 0, 0, 0], ["Pb", "2c", "1/3", "2/3", 0.25], ["Er", "2d", "2/3", "1/3", 0.25], ["Cl", "12i", 0.0284, 0.3845, 0.6309]], "relaxed_in": "r²SCAN+rVV10", "before_relaxation": {"source": "a calculated one from the Alexandria database", "space_group": "P-31c", "cell": {"a": 7.315, "c": 13.496}, "sites": [["Tl", "2b", 0, 0, 0], ["Pb", "2c", "1/3", "2/3", 0.25], ["Er", "2d", "2/3", "1/3", 0.25], ["Cl", "12i", 0.0293, 0.3818, 0.6378]]}}, "notes_on_the_results": {"notes": ["Through its 6 Cl, Tl shares corners with 6 Pb and 6 Er. Through its 6 Cl, Pb shares edges with 3 Er, and corners with 6 Tl. Through its 6 Cl, Er shares edges with 3 Pb, and corners with 6 Tl.", "The formation energy is relative to hcp Tl, fcc Pb, hcp Er (with weak ferromagnetic 5d moments in r²SCAN+rVV10; another order or stacking of that metal may lie slightly lower) and Cl₂ molecules.", "The ErCl₃ in the mixture lies 12 meV per atom below a measured form, which is in space group C2/m (COD 6000034).", "Formation energies here have false steps from one lanthanide to the next. The energy above the hull mostly cancels these steps. These calculations overstate the lanthanides' contraction. In our r²SCAN tests against measured cells, insulators' volumes were typically 2% too large with Pr or Nd and 1 to 2% too small with Dy to Tm, against 0.5% too large with Y, La or Lu.", "No moments survive from a start with parallel spins.", "The band gap is direct, at Γ.", "The earlier builds can't add it with PAW files that hold 4f electrons in the core. The two runs' gaps are 3.67 eV with the coupling and 4.41 eV without it, and the gap that is given adds that change to the ground state's own."], "on_the_method": {"known_error": "On compounds with a large volume per atom in our tests, it missed measured formation enthalpies by 0.06 eV per atom and volumes by 1.7% on average. Its competing phases and elements may have used any of our builds. Put on one zero, their energies agreed within 0.13 meV per atom in nine of ten, but about one magnetic run in fifty ended in another state."}}, "run_times": {"relaxation_and_ground_state": ["The learned potential PET-OMat, first guess at the structure, which DFT may not use (18 atoms): 12 s on 4 vCPUs (AMD EPYC).", "Our DFT code, r²SCAN+rVV10 single point (18 atoms, 32 k-points, spin-polarised): 13 s on 16 vCPUs (Intel Xeon).", "Our DFT code, r²SCAN+rVV10 relaxation, 3 runs (18 atoms): from 11 s (32 k-points, 2 steps) to 19 s (32 k-points, 7 steps) on 16 vCPUs (Intel Xeon), summing to 43 s.", "Our DFT code, r²SCAN+rVV10 single point with band energies (18 atoms, 32 k-points, bands at 24 k-points): 21 s on 16 vCPUs (Intel Xeon).", "Our DFT code, r²SCAN+rVV10 single point with band energies (18 atoms, 32 k-points, bands at 3 k-points): 21 s on 4 vCPUs (Intel Xeon).", "Our DFT code, r²SCAN+rVV10 single point with band energies (18 atoms, 12 k-points, bands at 7 k-points): 44 s on 4 vCPUs (Intel Xeon).", "Our DFT code, r²SCAN+rVV10+SOC single point with band energies (18 atoms, 12 k-points, bands at 7 k-points, with a search for the band edges over many further k-points): 4.6 min on 4 vCPUs (Intel Xeon).", "Together these used 44 vCPU-minutes."]}}